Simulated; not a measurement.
{"title": "Y in place of Ga, by its depth in H-covered GaN(000-1)", "sort": "surface segregation", "process": "epitaxy on GaN from the vapour, or its doping, pretreatment or contamination", "equation": "Y (deep) + Ga (shallow) → Y (shallow) + Ga (deep)", "surface": "H-covered GaN(000-1): the face that ends in N. Three top atoms in four bear H.", "series": [{"series": "surface segregation, as the dopant changes (its sublattice: cation sites; crystal: GaN; face: (000-1); cover: H; with one top atom in four uncovered)", "what_changes": "the dopant", "here": "Y"}, {"series": "surface segregation, as the face changes (dopant: Y; its sublattice: cation sites; crystal: GaN; cover: H)", "what_changes": "the face", "here": "(000-1), with one top atom in four uncovered"}, {"series": "surface segregation, as the crystal changes (dopant: Y; its sublattice: cation sites; face: (000-1); cover: H; with one top atom in four uncovered)", "what_changes": "the crystal", "here": "GaN"}], "method": {"slab": "The slab has 10 atomic layers, and was built at the bulk's r²SCAN+rVV10 lattice constants. Its lowest two layers are held, as is the underside's ending of H on three dangling bonds in four and NH₃ on the fourth. The top's reconstruction and cover were chosen, and weren't tested against others. The dopant was relaxed from the lattice's sites. No other form, such as an interstitial, was searched for. For this record DFT relaxed all but the 45 held atoms of the slab's 150 (Ga₅₉YN₆₃H₂₇), in a periodic cell of 11.01 by 11.01 Å at 120° (1.05 nm²) that is 27.5 Å high.", "dft": "Plane-wave PAW DFT in our DFT code, with a cutoff of 510 eV (around which the plane waves fade out), a 2×2 mesh of k-points shifted from Γ by 0.5 and 0.5 of a step, Gaussian smearing of 0.02 eV and a dipole correction. Structures were converged on r²SCAN+rVV10's own forces, to 0.03 eV/Å unless a doubt says otherwise, by our optimiser, in which a learned potential only chooses the next point. Each energy is then a single point with a search for lower electronic states, magnetic ones included. The values in HSE06-D3(BJ), rev-vdW-DF2, RPBE and ωB97M-V are such single points on r²SCAN+rVV10's structures, and not those methods' own minima or saddles. RPBE has no dispersion term, so can put a state that dispersion binds, as it does a large adsorbed molecule, far too high.", "search": "Each slab was relaxed by DFT from the built lattice, with no search for rebuilt forms, so a lower form may exist."}, "known_errors": ["This sort of step missed our check against measurements. Against 6 measured segregation enthalpies on Si(001) and Ge(001), r²SCAN+rVV10 was off by 0.29 eV on average (53% of their mean size), and too low in 4. On the same structures the error was 0.30 eV (53%) in HSE06-D3(BJ), 0.26 eV (47%) in rev-vdW-DF2, 0.28 eV (51%) in RPBE. Of 9 differences over 0.3 eV between those cases, r²SCAN+rVV10 had the right sign in 8, and was off by 0.39 eV (72%) on average. The references are all one laboratory's, from growth that may not have reached equilibrium, and no compound was checked.", "On our structures, mostly of non-metals, VASP's single points repeated 133 of r²SCAN+rVV10's barriers to 0.008 eV on average (1% of their mean size), and 159 reaction energies to 0.012 eV (1%). A finer k-mesh moved such values by under 0.01 eV on average (under 1%), and by 0.17 eV at most.", "Segregation energies can depend more on the k-mesh than that average, where the dopant gives a carrier. A dopant can also give its carrier to the surface's own states, and its energy then needn't have levelled off by the deep reference's layer.", "Energies are electronic ones, extrapolated to no smearing, with no zero-point, thermal or entropy terms and no spin–orbit coupling. They hold for this slab and coverage, and the slab's size wasn't varied for this case."], "doubts": ["Some of these results are doubtful; see the notes after them."], "values": [{"quantity": "segregation energy to the second atomic layer", "definition": "The neutral slab's energy with the Y atom there, less that with it in the sixth atomic layer, so it's negative where the shallower site is favoured. There is one Y atom to 105 Å² of the face, so neither state is the dilute bulk's. Where a layer has several such sites, the lowest counts.", "eV": {"r²SCAN+rVV10": -0.23, "HSE06-D3(BJ)": -0.14, "rev-vdW-DF2": -0.21, "RPBE": -0.25, "ωB97M-V": -0.26}, "agreement": "The slab's 4 methods with dispersion agree on the sign, and span 0.12 eV, or 52% of r²SCAN+rVV10's value. RPBE, without dispersion, has the same sign as r²SCAN+rVV10."}, {"quantity": "segregation energy to the fourth atomic layer", "definition": "As for the value before, at this site.", "eV": {"r²SCAN+rVV10": -0.25, "HSE06-D3(BJ)": -0.24, "rev-vdW-DF2": -0.2, "RPBE": -0.15, "ωB97M-V": -0.29}, "agreement": "The slab's 4 methods with dispersion agree on the sign, and span 0.09 eV, or 36% of r²SCAN+rVV10's value. RPBE, without dispersion, has the same sign as r²SCAN+rVV10."}], "states": {"about": "All of these are r²SCAN+rVV10's, unless a key names another method. An atom's number is its place in the cell, and a bonded neighbour is any atom within about 1.3 times the sum of the covalent radii, which at a saddle can be a mere contact. A slab's gap and edges are those of the whole thin slab at its k-points, surface states and underside included, so they aren't the material's own. Those points omit Γ, so they can overstate even the slab's gap, and serve only to compare states. The dipole is the whole cell's, and is positive where its positive end is on top.", "each": [{"state": "Y in the second atomic layer", "formula": "Ga₅₉YN₆₃H₂₇", "forms_relaxed_by_dft": 2, "bonded_neighbours_Å": {"Y15": "N1 2.10, N5 2.21, N3 2.21, N27 2.27"}, "bader_charges_e": {"Y15": 2.03}, "gap_eV": {"r²SCAN+rVV10": 3.06, "HSE06-D3(BJ)": 3.8}, "band_edges_from_the_vacuum_eV": {"r²SCAN+rVV10": {"highest_filled": -4.46, "lowest_empty": -1.39}, "HSE06-D3(BJ)": {"highest_filled": -4.92, "lowest_empty": -1.12}}, "dipole_e_Å": 0.15, "positions_Å": "N1 1.93 -0.16 19.40; N3 -1.25 1.58 19.49; N5 2.01 3.46 19.49; Y15 0.90 1.62 18.96; N27 0.91 1.59 16.68"}, {"state": "Y in the fourth atomic layer", "formula": "Ga₅₉YN₆₃H₂₇", "forms_relaxed_by_dft": 2, "bonded_neighbours_Å": {"Y37": "N35 2.19, N27 2.19, N25 2.19, N49 2.24, N1 2.78"}, "bader_charges_e": {"Y37": 2.0}, "gap_eV": {"r²SCAN+rVV10": 2.99, "HSE06-D3(BJ)": 3.67}, "band_edges_from_the_vacuum_eV": {"r²SCAN+rVV10": {"highest_filled": -4.25, "lowest_empty": -1.26}, "HSE06-D3(BJ)": {"highest_filled": -4.7, "lowest_empty": -1.03}}, "dipole_e_Å": 0.28, "positions_Å": "N1 1.83 0.00 19.02; N25 3.95 0.00 16.80; N27 0.78 1.83 16.80; N35 0.78 -1.83 16.80; Y37 1.83 0.00 16.24; N49 1.83 0.00 14.00"}, {"state": "Y in the sixth atomic layer", "formula": "Ga₅₉YN₆₃H₂₇", "forms_relaxed_by_dft": 2, "bonded_neighbours_Å": {"Y63": "N49 2.18, N53 2.18, N51 2.18, N75 2.19"}, "bader_charges_e": {"Y63": 1.99}, "gap_eV": {"r²SCAN+rVV10": 3.05, "HSE06-D3(BJ)": 3.77}, "band_edges_from_the_vacuum_eV": {"r²SCAN+rVV10": {"highest_filled": -4.42, "lowest_empty": -1.36}, "HSE06-D3(BJ)": {"highest_filled": -4.88, "lowest_empty": -1.11}}, "dipole_e_Å": 0.18, "positions_Å": "N49 1.96 -0.22 14.21; N51 -1.16 1.59 14.20; N53 1.96 3.39 14.20; Y63 0.92 1.59 13.56; N75 0.92 1.59 11.37"}]}, "notes_on_the_results": {"doubts": ["As DFT relaxed the state “Y in the fourth atomic layer”, N1–Y37 formed.", "The slab is bonded otherwise in the state “Y in the fourth atomic layer” than in “Y in the sixth atomic layer” (N1–Y37 formed), so the energy between them includes that rebuilding."]}, "run_times": ["r²SCAN+rVV10 relaxation in our DFT code, with the learned potential PET-MAD choosing the steps, 6 runs (150 atoms): 66 to 225 s each on 16 vCPUs (AMD EPYC, Intel Xeon).", "r²SCAN+rVV10 single point in our DFT code, with a search for lower electronic states, 6 runs (150 atoms): 259 to 647 s each on 16 vCPUs (AMD EPYC, Intel Xeon).", "rev-vdW-DF2 single point in our DFT code, with a search for lower electronic states, 3 runs (150 atoms): 82 to 277 s each on 16 vCPUs (AMD EPYC, Intel Xeon).", "RPBE single point in our DFT code, with a search for lower electronic states, 3 runs (150 atoms): 112 to 303 s each on 16 vCPUs (Intel Xeon).", "HSE06-D3(BJ) single point in our DFT code, with a search for lower electronic states, 3 runs (150 atoms): 23 to 27 s each on one H100.", "ωB97M-V single point in our DFT code, with a search for lower electronic states, 3 runs (150 atoms): 56 to 62 s each on one H100."]}